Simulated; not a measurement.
{"formula": "Na2Li3FeO4", "space_group": "Pnnm", "property": "orbital make-up of the electronic states", "method": {"name": "r²SCAN+U (U = 2.5 eV on Fe), with Löwdin's projections of the states", "program": "our DFT code", "known_error": "In our tests on eleven compounds of Cr to Ni, VASP's U, which acts on other orbitals than our DFT code's, gave the d states 1 to 9 points more of the valence edge, in one made the lowest empty state another band's, and moved the d states' centre up by up to 0.4 eV and the anion's p down by up to 0.6 in the five where those were compared, while another choice of orbitals often changes a share by 10 to 60% of itself."}, "notes": ["Our DFT code projects the states on free atoms' orbitals, made orthogonal by Löwdin's method, and our own script averages over energy, so counts and shares are approximate.", "A shell's centre is the mean energy of the middle 80% of its filled states, over all its element's atoms, and its marks are the means around their 10% and 90% points. Its count includes its share of the bonds, so a formally empty shell has one too.", "What a shell has below the lowest energy that is counted, as in the 2s bands of N, O and F, is left out, so its count can be short.", "Energies are from the valence-band top, and states are counted down to −12 eV. A shell may have gaps between its marks, so its centre is a mean and needn't be a level. Weight in a distant band can pull a mark far out, and the centre too.", "The U lowers the filled states of the shell that it acts on and raises the empty ones, so these figures depend on its size.", "The shares of the highest filled and the lowest empty state are means over any states that are degenerate with them. Those within 0.3 eV can differ, since a flatter band nearby can outweigh that state.", "The rest of the states lies in shells that aren't named, such as most elements' outer s, or in no orbital, as between the atoms. Most metals' empty p shells aren't projected on, so their neighbours' counts and shares take in part of that weight.", "The remaining notes are on the crystal's structure and ground state.", "In our tests on oxides, the gap in r²SCAN with a U missed measured ones by 0.5 eV on average, and was about as often too wide as too narrow.", "r²SCAN+U can choose the wrong magnetic order, or give one to a crystal that really has none."], "structure": {"cell": {"a": 7.901, "b": 8.243, "c": 6.555}, "sites": [["Na", "4e", 0, 0, 0.2395], ["Na", "4g", 0.2572, 0.2492, 0], ["Li", "4g", 0.2673, 0.9144, 0], ["Li", "8h", 0.0136, 0.3521, 0.2574], ["Fe", "4g", 0.2262, 0.6217, 0], ["O", "4g", 0.0477, 0.7771, 0], ["O", "4g", 0.4409, 0.7247, 0], ["O", "8h", 0.1962, 0.5093, 0.2458]], "relaxed_in": "r²SCAN+U (U = 2.5 eV on Fe)", "starting_structure": "a calculated one from the Materials Project"}, "values": {"filled_shells": {"Fe 3d": {"electrons_per_atom": 5.8, "centre_eV": -4.84, "lower_mark_eV": -5.9, "upper_mark_eV": -1.0}, "O 2p": {"electrons_per_atom": 5.3, "centre_eV": -2.0, "lower_mark_eV": -3.7, "upper_mark_eV": -0.6}}, "shares_within_0.3_eV_of_the_valence_band_top_percent": {"O 2p": 78, "Fe 3d": 18, "the rest": 4}, "shares_within_0.3_eV_of_the_conduction_band_bottom_percent": {"Fe 3d": 83, "O 2p": 13, "the rest": 4}, "shares_of_the_highest_filled_state_percent": {"O 2p": 81, "Fe 3d": 17, "the rest": 2}, "shares_of_the_lowest_empty_state_percent": {"Fe 3d": 83, "O 2p": 11, "the rest": 6}}, "ground_state": {"method": "r²SCAN+U", "program": "our DFT code", "energy_above_hull_meV_per_atom": 0, "magnetic_order": "antiferromagnetic"}, "run_times": {"this_property": ["Our DFT code, r²SCAN+U single point with density of states (40 atoms, 48 k-points, 441-point k-mesh for the density of states, spin-polarised): 3.7 min on 16 vCPUs (AMD EPYC)."]}}